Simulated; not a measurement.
{"material": "amorphous SiO₂/largely crystalline HfO₂ with an oxide layer of 75% Zr and 25% Gd", "family": "dipole layers between amorphous silica and largely crystalline hafnia", "design": {"dopant": "Gd", "codopant": "Zr", "share": 75}, "added_cations_1e14_per_cm2": {"Gd": 1.81, "Zr": 5.44}, "method": "Learned potentials made this structure. NEP89 quenched the two films, and PET-MAD relaxed them, and then, with every mass set to 25 u, melted the middle of the stack at 5000 K, held it at 3200 K for 4.5 ps, cooled it to 1400 K in 9 ps and then to 100 K, and relaxed it. r²SCAN in VASP at 420 eV (PAW, Γ point, dipole correction) then relaxed it for up to 12 steps, towards 0.12 eV/Å. Atoms tagged 0 stayed where the potentials put them, and those tagged 2 moved as one body. A threshold shift is the vacuum step of a blank, which is the same stack with a layer of HfO₂, less this stack's. The learned potential is poor for open 4f shells, so it melted Y in place of Gd, and only the DFT relaxation tells the two apart. There Gd is trivalent, with its 4f electrons held in the core, so their levels are left out of the gap. Our DFT code has no PAW file of Eu, Gd or Yb with 4f in the core, so VASP calculated these cells. The undoped ones are our DFT code's.", "check_against_measurements": "This method missed its check: for six elements, differences between mean shifts were 0.32 V off, where 0.25 was allowed and predicting no change gives 0.44. That supports a large change's direction, and not its size. The other quantities are unchecked. Measured with Gd alone, in other stacks: about −0.35 V from a cap of unknown dose, though +0.11 V without the gate's silicon overlayer (Caraveo-Frescas et al., Applied Physics Letters, 2012). No measured shift was compared for Zr.", "limits": "There is no silicon channel, gate metal or fixed charge, and the layer was put at the interface by hand. The potentials have no explicit long-range electrostatics. PET-MAD's energies favour large dipoles more than r²SCAN's do, so it probably exaggerates differences between layers. The slab's free faces can set its gap. The melt's height is fixed by an assumed volume for each oxide, which the added thickness mostly repeats.", "note": "This is one small glass. Its step scatters from glass to glass by 0.6 to 1.2 V, depending on the layer, so only the mean of many is a prediction. A state's shares are of its weight inside VASP's PAW spheres, and another division would give other shares.", "zero_of_the_shifts": "The blank only adds HfO₂ to HfO₂, which should shift nothing, yet its vacuum step lies 0.26 ± 0.05 V from that of the stack with no layer, for an unknown cause. So the zero of these shifts is unsure by about that much, and those from the blank were mostly more negative than the measured ones. This layer's mean shift is negative from the blank and positive from the stack with no layer, so the calculation doesn't show which way it moves a threshold.", "threshold_shift_of_all_cells_V": {"mean": -0.094, "standard_error": 0.072, "cells": 128, "mean_from_the_stack_with_no_layer": 0.171}, "r2SCAN": {"vacuum_step_hafnia_less_silica_eV": -1.445, "slab_gap_eV": 3.451, "highest_filled_state_shares": {"O": 0.9, "Si": 0.0, "Hf": 0.09, "Zr": 0.01, "Gd": 0.0}, "lowest_empty_state_shares": {"O": 0.13, "Si": 0.0, "Hf": 0.56, "Zr": 0.32, "Gd": 0.0}, "threshold_shift_V": -0.104, "largest_force_left_eV_per_angstrom": 0.165, "dopants": {"Gd": {"effective_coordination_number": 5.6, "oxygen_bond_angstrom": 2.298, "share_of_its_oxygens_on_Si": 0.55, "share_of_its_oxygens_on_Hf": 0.55}, "Zr": {"effective_coordination_number": 4.94, "oxygen_bond_angstrom": 2.062, "share_of_its_oxygens_on_Si": 0.47, "share_of_its_oxygens_on_Hf": 0.62}}, "Si_O_Si_bridges": 38, "oxygens_on_one_Si": 20, "O_O_bonds": 0}, "structure_from_the_learned_potentials": {"cell_angstrom": [10.5, 10.5, 29.0], "elements": "O O Si O O O O O O O Si O O O Si Si O O Si Si O O Si Si O O Si O Si Si O Si Si Si Si Si O Si Si O Si O Si O O O O O Si O O O O O O Si O O O O O O O Si O O Si O O O O O Hf O O Hf O O O O O Hf Hf Hf O Hf O O O O Hf O O O Hf O O Hf Hf O O O O O O O Hf O O O Hf Hf Hf O O O O O O O O Hf O O O Hf Hf Hf O Hf O Hf O O Hf O O O O Hf Hf Hf O O Zr O O Zr O Zr Zr O Gd O Zr O O O O O Zr O O Gd O O O", "tags": "01011101001011010000100101111100011100000000010100001111011111011111100021121221221111222221221111221121121221112112212122112112122221121122122111111111111111111111111", "positions_angstrom": [[8.918, 8.432, 8.214], [3.662, 7.33, 12.979], [9.775, 1.052, 6.98], [7.664, 7.448, 10.25], [7.856, 10.148, 9.757], [6.036, 0.42, 11.255], [4.837, 8.443, 7.812], [0.928, 0.374, 10.781], [6.283, 1.078, 8.428], [0.777, 1.049, 6.393], [6.541, 0.013, 12.777], [5.702, 6.305, 5.383], [10.057, 2.718, 10.605], [4.808, 6.367, 9.735], [7.134, 6.383, 6.256], [1.013, 9.919, 14.896], [3.78, 4.45, 5.128], [2.109, 9.531, 5.268], [1.842, 8.138, 6.109], [5.511, 2.351, 7.782], [1.648, 8.722, 11.925], [2.535, 3.349, 7.082], [4.111, 5.93, 5.779], [8.648, 3.514, 10.295], [6.579, 3.515, 7.559], [0.653, 0.482, 16.029], [0.362, 1.535, 9.812], [6.669, 6.34, 12.467], [2.301, 10.039, 11.094], [8.564, 8.718, 9.721], [4.159, 5.885, 7.403], [8.142, 3.76, 7.281], [2.794, 3.078, 8.651], [1.226, 5.31, 14.35], [3.548, 5.506, 10.395], [2.286, 7.205, 12.19], [8.94, 2.442, 6.68], [2.239, 0.499, 5.966], [9.228, 8.556, 6.623], [8.087, 7.658, 5.854], [5.133, 6.892, 8.246], [8.111, 5.044, 6.256], [3.501, 2.99, 5.817], [4.367, 2.756, 8.851], [4.866, 2.257, 6.308], [8.627, 3.156, 13.706], [2.849, 6.98, 5.46], [8.395, 4.872, 11.199], [3.508, 9.333, 8.141], [3.264, 0.193, 7.247], [6.653, 6.576, 7.798], [2.259, 8.384, 7.678], [9.826, 8.796, 10.686], [3.379, 6.473, 18.3], [8.443, 1.372, 15.708], [4.183, 2.272, 16.732], [0.204, 7.961, 6.166], [2.703, 4.455, 9.5], [7.517, 2.349, 10.39], [9.044, 7.043, 12.543], [6.089, 1.301, 13.709], [10.009, 0.645, 18.641], [8.663, 4.085, 8.792], [6.892, 0.899, 9.959], [3.192, 9.684, 9.738], [2.448, 6.661, 10.684], [7.948, 6.457, 11.477], [1.735, 2.047, 9.175], [1.276, 6.2, 12.962], [9.102, 10.183, 6.371], [2.8, 1.732, 5.035], [9.939, 0.973, 8.6], [10.282, 7.975, 23.538], [6.918, 0.931, 18.566], [8.091, 10.02, 12.802], [6.782, 2.728, 23.541], [1.397, 0.329, 20.278], [1.535, 4.021, 23.912], [3.282, 1.252, 22.151], [4.787, 5.647, 20.326], [10.28, 9.227, 21.955], [3.282, 2.726, 23.539], [6.983, 2.689, 14.932], [10.418, 6.592, 19.831], [5.753, 2.516, 16.506], [0.611, 9.376, 18.697], [8.532, 1.582, 23.965], [3.282, 6.503, 22.153], [6.783, 6.502, 22.152], [8.53, 9.271, 23.913], [8.532, 5.39, 22.44], [2.591, 9.45, 14.867], [10.283, 6.505, 22.149], [1.531, 1.58, 23.963], [6.421, 7.585, 16.355], [9.554, 9.103, 17.131], [5.155, 0.429, 20.344], [6.607, 2.26, 20.05], [3.282, 7.976, 23.54], [5.031, 1.58, 23.964], [4.641, 8.686, 16.888], [4.049, 1.028, 17.863], [10.281, 1.254, 22.152], [8.502, 1.825, 20.588], [1.213, 3.731, 14.18], [5.032, 6.83, 23.965], [3.468, 7.649, 19.989], [6.781, 9.226, 21.956], [10.281, 3.977, 21.958], [6.167, 4.394, 14.203], [10.396, 2.089, 19.97], [5.38, 9.891, 18.421], [6.783, 7.975, 23.54], [1.94, 2.724, 19.672], [6.952, 9.387, 17.138], [5.028, 4.021, 23.913], [8.528, 4.022, 23.915], [5.581, 8.102, 19.567], [6.782, 1.253, 22.153], [3.63, 1.642, 15.326], [8.534, 6.83, 23.965], [5.032, 0.14, 22.44], [7.008, 6.37, 17.832], [1.507, 7.943, 19.958], [3.282, 3.976, 21.955], [8.467, 4.599, 17.92], [3.268, 1.133, 19.784], [1.53, 0.141, 22.437], [4.548, 2.84, 19.918], [5.032, 5.391, 22.44], [5.031, 9.27, 23.913], [8.53, 0.141, 22.44], [6.781, 3.975, 21.957], [3.45, 3.554, 17.438], [3.163, 7.341, 16.481], [1.53, 9.271, 23.911], [9.818, 3.398, 18.638], [1.623, 5.404, 20.286], [3.282, 9.225, 21.956], [10.282, 2.726, 23.541], [10.038, 7.382, 16.239], [1.531, 5.391, 22.44], [1.53, 6.83, 23.965], [9.652, 8.366, 19.514], [3.227, 4.288, 19.323], [3.373, 9.484, 19.132], [5.527, 9.452, 13.489], [8.479, 0.273, 17.309], [0.429, 0.175, 13.515], [3.981, 0.163, 14.002], [6.602, 6.321, 19.768], [4.962, 6.675, 15.347], [8.323, 5.294, 14.063], [8.112, 4.155, 16.098], [9.817, 9.026, 12.627], [0.146, 8.522, 14.615], [4.117, 4.881, 11.776], [8.543, 5.816, 20.308], [1.372, 8.118, 17.129], [3.174, 0.322, 12.205], [4.977, 5.807, 13.35], [2.35, 5.938, 15.336], [6.932, 4.057, 19.143], [10.335, 2.114, 14.526], [10.287, 5.731, 15.02], [8.127, 7.213, 15.421], [9.925, 6.102, 17.898]]}, "structure_after_r2SCAN": {"cell_angstrom": [10.5, 10.5, 29.0], "elements": "O O Si O O O O O O O Si O O O Si Si O O Si Si O O Si Si O O Si O Si Si O Si Si Si Si Si O Si Si O Si O Si O O O O O Si O O O O O O Si O O O O O O O Si O O Si O O O O O Hf O O Hf O O O O O Hf Hf Hf O Hf O O O O Hf O O O Hf O O Hf Hf O O O O O O O Hf O O O Hf Hf Hf O O O O O O O O Hf O O O Hf Hf Hf O Hf O Hf O O Hf O O O O Hf Hf Hf O O Zr O O Zr O Zr Zr O Gd O Zr O O O O O Zr O O Gd O O O", "tags": "01011101001011010000100101111100011100000000010100001111011111011111100021121221221111222221221111221121121221112112212122112112122221121122122111111111111111111111111", "positions_angstrom": [[8.918, 8.432, 8.214], [3.592, 7.266, 12.926], [9.775, 1.052, 6.98], [7.617, 7.456, 10.225], [7.862, 10.147, 9.753], [6.013, 0.385, 11.238], [4.837, 8.443, 7.812], [0.904, 0.372, 10.812], [6.283, 1.078, 8.428], [0.777, 1.049, 6.393], [6.5, -0.098, 12.744], [5.702, 6.305, 5.383], [10.049, 2.716, 10.601], [4.794, 6.364, 9.73], [7.134, 6.383, 6.256], [0.963, 9.684, 15.01], [3.78, 4.45, 5.128], [2.109, 9.531, 5.268], [1.842, 8.138, 6.109], [5.511, 2.351, 7.782], [1.584, 8.686, 11.904], [2.535, 3.349, 7.082], [4.111, 5.93, 5.779], [8.638, 3.502, 10.292], [6.579, 3.515, 7.559], [0.742, 0.102, 16.314], [0.361, 1.534, 9.819], [6.581, 6.28, 12.411], [2.262, 9.993, 11.084], [8.555, 8.712, 9.716], [4.159, 5.885, 7.403], [8.142, 3.76, 7.281], [2.794, 3.078, 8.651], [1.124, 5.204, 14.205], [3.504, 5.513, 10.344], [2.216, 7.16, 12.13], [8.94, 2.442, 6.68], [2.239, 0.499, 5.966], [9.228, 8.556, 6.623], [8.087, 7.658, 5.854], [5.133, 6.892, 8.246], [8.111, 5.044, 6.256], [3.501, 2.99, 5.817], [4.367, 2.756, 8.851], [4.866, 2.257, 6.308], [8.559, 2.924, 13.685], [2.849, 6.98, 5.46], [8.361, 4.854, 11.212], [3.508, 9.333, 8.141], [3.264, 0.193, 7.247], [6.653, 6.576, 7.798], [2.259, 8.384, 7.678], [9.822, 8.764, 10.673], [3.1, 6.345, 18.118], [8.306, 1.296, 15.772], [3.965, 2.12, 16.598], [0.204, 7.961, 6.166], [2.667, 4.477, 9.439], [7.504, 2.34, 10.393], [8.971, 7.043, 12.509], [5.994, 1.121, 13.734], [9.683, 0.5, 18.553], [8.663, 4.085, 8.792], [6.887, 0.888, 9.96], [3.16, 9.668, 9.733], [2.406, 6.675, 10.609], [7.874, 6.459, 11.454], [1.748, 2.04, 9.199], [1.173, 6.147, 12.848], [9.102, 10.183, 6.371], [2.8, 1.732, 5.035], [9.939, 0.973, 8.6], [9.92, 7.785, 23.345], [6.557, 0.767, 18.489], [8.071, 9.983, 12.773], [6.419, 2.538, 23.347], [1.088, 0.188, 20.114], [1.172, 3.831, 23.719], [2.92, 1.062, 21.958], [4.429, 5.455, 20.165], [9.918, 9.037, 21.761], [2.92, 2.536, 23.345], [6.868, 2.561, 14.883], [10.076, 6.586, 19.689], [5.536, 2.391, 16.371], [0.413, 9.32, 18.39], [8.17, 1.392, 23.772], [2.92, 6.313, 21.96], [6.421, 6.312, 21.959], [8.168, 9.081, 23.719], [8.17, 5.2, 22.247], [2.518, 9.145, 14.857], [9.92, 6.315, 21.956], [1.168, 1.39, 23.77], [6.246, 7.446, 16.218], [9.299, 9.005, 16.881], [4.762, 0.235, 20.198], [6.26, 2.151, 19.898], [2.92, 7.786, 23.347], [4.669, 1.39, 23.771], [4.437, 8.55, 16.7], [3.804, 0.883, 17.721], [9.919, 1.064, 21.959], [8.16, 1.753, 20.439], [1.048, 3.628, 13.993], [4.67, 6.64, 23.771], [3.098, 7.479, 19.808], [6.419, 9.036, 21.763], [9.919, 3.787, 21.765], [6.093, 4.227, 14.048], [10.071, 1.951, 19.842], [5.053, 9.713, 18.3], [6.421, 7.785, 23.346], [1.6, 2.58, 19.474], [6.69, 9.196, 17.118], [4.665, 3.831, 23.72], [8.166, 3.832, 23.721], [5.194, 7.928, 19.426], [6.42, 1.063, 21.96], [3.431, 1.441, 15.199], [8.172, 6.64, 23.772], [4.67, -0.05, 22.246], [6.751, 6.238, 17.699], [1.182, 7.859, 19.721], [2.919, 3.786, 21.762], [8.202, 4.494, 17.837], [2.934, 0.985, 19.603], [1.168, -0.049, 22.244], [4.214, 2.685, 19.758], [4.669, 5.201, 22.247], [4.669, 9.08, 23.72], [8.168, -0.049, 22.246], [6.419, 3.785, 21.764], [3.182, 3.39, 17.269], [2.959, 7.22, 16.288], [1.168, 9.081, 23.718], [9.504, 3.234, 18.497], [1.291, 5.32, 20.11], [2.92, 9.035, 21.762], [9.92, 2.536, 23.347], [9.789, 7.227, 16.133], [1.169, 5.201, 22.247], [1.168, 6.64, 23.772], [9.379, 8.326, 19.222], [2.886, 4.142, 19.146], [3.015, 9.334, 18.899], [5.531, 9.268, 13.413], [8.151, 0.101, 17.296], [0.414, 0.086, 13.708], [3.92, -0.098, 13.998], [6.236, 6.153, 19.603], [4.81, 6.498, 15.265], [8.255, 5.113, 13.913], [7.946, 4.058, 15.999], [9.798, 8.978, 12.624], [0.047, 8.358, 14.56], [4.02, 4.828, 11.714], [8.204, 5.699, 20.124], [1.132, 7.889, 16.944], [3.167, 0.205, 12.215], [4.891, 5.696, 13.302], [2.323, 5.74, 15.142], [6.613, 3.92, 18.986], [10.273, 2.007, 14.668], [10.21, 5.618, 14.94], [7.927, 7.045, 15.284], [9.641, 5.979, 17.791]]}, "run_times": ["melt and quench of 2 cells with the learned potential PET-MAD, 64 runs (167 atoms): 2,199 to 8,080 s each on 4 vCPUs (AMD EPYC, Intel Xeon).", "r²SCAN relaxation in VASP, 128 runs (167 atoms): 835 to 5,429 s each on 16 vCPUs (AMD EPYC, Intel Xeon).", "HSE06 single point in VASP, 4 runs (167 atoms): 1,705 to 3,071 s each on 16 vCPUs (AMD EPYC, Intel Xeon)."]}